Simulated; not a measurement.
{"formula": "C10H10Cl4MnN2", "space_group": "C2/c", "property": "surface energy and band edges", "of": {"face": "(2 2 -1)", "termination": "H (out of HCl), with half a plane of H at 0.14 Å, Cl (out of HCl) at 0.40 Å and CH at 0.79 Å beneath it as cut"}, "method": {"name": "r²SCAN+rVV10 on a slab, with HSE06 for the band edges that are marked so", "program": "dft", "known_error": "Magnets with a gap are untested, and on ten faces of other crystals ionisation energies were on average 0.8 eV too low in r²SCAN and 0.4 eV off in HSE06, and up to 1.7 and 1.1 too low."}, "notes": ["The slab was started in the crystal's magnetic order, and no other was tried at the face.", "The band edges are the crystal's own, and leave out the face's states in the gap.", "Layers, chains or molecules can stay where the learned potential left them, with forces under the limit, so the outer atoms' moves are unsure.", "The moments are sizes, for each element's outermost atoms, however deep those lie. Each is within a sphere whose radius is about 0.4 of its atom's shortest bond, so a change in that bond at the face changes the value by that alone.", "The cut isn't flat, but goes round some atoms.", "The cut breaks 1.4 Mn–Cl (2.59 Å) bonds per nm², besides 2.9 H–Cl (2.55 Å) contacts, for the two new faces together.", "The slab's atoms weren't shaken in DFT, so any distortion that orders the orbitals at the face may have been missed. In our tests with a U on six faces whose ions have a choice of orbitals, shaking lowered two surface energies, by 12 and 23%.", "The slab is bare and stoichiometric. A learned potential (PET-OMat) chose its cut and starting positions, from which r²SCAN+rVV10 relaxed it, with its middle held. A reconstruction may have been missed.", "The remaining notes are on the crystal's structure and ground state.", "Without a U, the gap in r²SCAN+rVV10 of a compound with moments on an open d shell can be several times too narrow.", "r²SCAN+rVV10 can choose the wrong magnetic order, or give one to a crystal that really has none."], "caution": "Some of these results are doubtful; see the notes after them.", "values": {"surface_energy_J_per_m2": 0.24, "ionisation_energy_eV": 5.06, "electron_affinity_eV": 4.35, "ionisation_energy_hse06_eV": 5.98, "electron_affinity_hse06_eV": 4.02, "gap_at_face_eV": 0.33, "filled_surface_states_above_valence_top_eV": 0.15, "empty_surface_states_below_conduction_bottom_eV": 0.24, "tensile_surface_stress_averaged_over_directions_N_per_m": 0.3, "outer_atoms_move_out_from_slab_middle_A": {"H": 0.15}, "moment_within_spheres_of_topmost_atoms_μB": {"Mn": 4.32}, "their_moment_within_spheres_in_the_crystal_μB": {"Mn": 4.42}}, "structure": {"cell": {"a": 15.368, "b": 12.605, "c": 6.797, "beta": 114.12}, "sites": [["N", "8f", 0.2316, 0.0842, 0.1419], ["H", "8f", 0.0501, 0.2485, 0.9069], ["H", "8f", 0.0754, 0.0899, 0.3258], ["H", "8f", 0.2165, 0.2437, 0.1862], ["H", "8f", 0.1994, 0.4132, 0.7415], ["H", "8f", 0.2422, 0.0769, 0.6005], ["Mn", "4e", 0, 0.419, 0.25], ["C", "8f", 0.0487, 0.0801, 0.835], ["C", "8f", 0.0891, 0.1747, 0.9395], ["C", "8f", 0.1028, 0.0132, 0.3958], ["C", "8f", 0.1812, 0.1744, 0.0949], ["C", "8f", 0.1952, 0.0088, 0.5488], ["Cl", "8f", 0.0998, 0.4394, 0.0233], ["Cl", "8f", 0.1115, 0.2831, 0.4825]], "relaxed_in": "r²SCAN+rVV10", "starting_structure": "a measured one from the Crystallography Open Database", "slab": {"atoms": 270, "thickness_A": 21.8, "surface_cell": {"a": 9.94, "b": 14.08, "gamma": 99.6}}}, "ground_state": {"method": "r²SCAN+rVV10", "program": "dft", "energy_above_hull_meV_per_atom": 181, "magnetic_order": "antiferromagnetic", "kind_of_order_is_decided_in_this_method": false}, "notes_on_the_results": {"notes": ["Hydrogen atoms well under the face turn as it relaxes, so a thicker slab may have a lower surface energy, and a thinner slab gives 0.24 J/m².", "Another cut of this face, which the learned potential puts about as low or lower, wasn't calculated to the end or failed a check.", "The remaining notes are on the crystal's structure and ground state.", "The magnetic order is undecided, since the lowest states are too close to rank with confidence.", "The gap depends on the order: in r²SCAN+rVV10 and on the same k-points, another state, with a net moment of 5.0 μB per formula unit, has a gap that is 0.06 eV narrower."]}, "run_times": {"this_property": ["The learned potential PET-OMat, first guess at the structure, which DFT may not use (54 atoms): 23 s on 4 vCPUs (AMD EPYC).", "The learned potential PET-OMat, screening and relaxations of candidate slabs, 6 runs: from 7 s (at most 96 atoms) to 24 min (at most 200 atoms, 12 faces) on 16 vCPUs, summing to 41 min.", "r²SCAN+rVV10 relaxation in a fixed cell, 8 runs (spin-polarised, cell with vacuum): from 2.4 min (108 atoms, 12 k-points, 10 steps) to 45 min (162 atoms, 6 k-points, 31 steps) on 16 vCPUs, summing to 2.6 h.", "r²SCAN+rVV10 relaxation in a fixed cell (270 atoms, 12 k-points, spin-polarised, cell with vacuum, 9 steps): 26 min on 32 vCPUs (Intel Xeon).", "r²SCAN+rVV10 single point, 14 runs (spin-polarised): from 24 s (54 atoms, 54 k-points) to 19 min (162 atoms, 24 k-points, cell with vacuum) on 16 vCPUs, summing to 63 min.", "r²SCAN+rVV10 single point (270 atoms, 24 k-points, spin-polarised, cell with vacuum): 26 min on 32 vCPUs (Intel Xeon).", "r²SCAN+rVV10 single point with band energies, 5 runs (spin-polarised): from 21 s (54 atoms, 12 k-points, bands at 1 k-point) to 17 min (270 atoms, 6 k-points, bands at 14 k-points, cell with vacuum) on 16 vCPUs, summing to 29 min.", "r²SCAN+rVV10 single point with band energies (270 atoms, 24 k-points, bands at 14 k-points, spin-polarised, cell with vacuum): 29 min on 32 vCPUs (Intel Xeon).", "HSE06 single point with band energies (54 atoms, 12 k-points, bands at 4 k-points, spin-polarised): 2.0 min on 16 vCPUs (Intel Xeon).", "HSE06 single point, 3 runs (spin-polarised, cell with vacuum): from 7.1 min (108 atoms, 6 k-points) to 16 min (162 atoms, 4 k-points) on 16 vCPUs (Intel Xeon), summing to 31 min.", "Together these used 130 vCPU-hours.", "These runs were for 4 cuts of its faces together."]}}